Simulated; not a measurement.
{"formula": "NaEu(SO4)2", "space_group": "P2_1/m", "property": "Mössbauer parameters", "of": {"nucleus": "151Eu"}, "method": {"name": "r²SCAN", "program": "dft", "known_error": "In our tests its isomer shifts missed 26 measured ones by 1.3 mm/s on average, of a range of 14."}, "notes": ["The parameters are for atoms at rest. Velocities are for the γ ray of 21.54 keV. The coupling is eQVzz, for the ground level's tabulated quadrupole moment Q of +903 mb (Stone, IAEA, INDC(NDS)-0833, 2021).", "The isomer shift is against EuF₃, from the density at the nucleus by a straight line that is fitted to the measured shifts of 26 sites. It spreads the shifts of Eu(II) about half as widely again as they are measured. For Eu(III) it has held only in oxides and a fluoride. Beside Cl and Br, r²SCAN left that ion partly divalent, and its shift 4 mm/s too low. We haven't compared this nucleus's calculated couplings with measured ones.", "Spin–orbit coupling is left out, which can move the gradients at and beside Eu. In our tests it moved some heavy elements' by next to nothing, and Bi's in Bi₂Se₃ by over half.", "The gradients are those of the magnetic state, whose order, uneven filling of the orbitals or slight distortion can give a site a gradient or an asymmetry that the structure's symmetry forbids.", "The remaining notes are on the crystal's structure and ground state.", "r²SCAN puts Eu's filled 4f levels too high, which narrows the gap of a compound of divalent Eu or closes it, and its volume can be 5% too small. It also binds trivalent Eu too weakly, by about 0.6 eV for each Eu atom beyond its usual error, in our test against measurement.", "Beside the open 4f shell of trivalent Ce, Eu or Yb, the gap in r²SCAN usually opens at the 4f levels, and was 4 to 8 times too narrow in our tests on five oxides.", "r²SCAN can choose the wrong magnetic order, or give one to a crystal that really has none."], "caution": "The crystal's structure or ground state is in some doubt; see the notes after the results.", "structure": {"cell": {"a": 4.73, "b": 7.016, "c": 9.519, "beta": 96.96}, "sites": [["Na", "2e", 0.1439, 0.25, 0.3359], ["Eu", "2e", 0.1502, 0.25, 0.8172], ["S", "2e", 0.6437, 0.25, 0.0734], ["S", "2e", 0.6667, 0.25, 0.5794], ["O", "2e", 0.3318, 0.25, 0.0734], ["O", "2e", 0.3653, 0.25, 0.608], ["O", "2e", 0.6776, 0.25, 0.4279], ["O", "2e", 0.6938, 0.25, 0.9205], ["O", "4f", 0.1832, 0.5826, 0.3489], ["O", "4f", 0.2252, 0.5801, 0.8557]], "relaxed_in": "r²SCAN", "starting_structure": "a guess, made by putting other elements into another crystal's structure, and relaxing or resizing it with learned potentials"}, "values": {"sites": {"Eu": {"isomer_shift_mm_per_s": 0.1, "quadrupole_coupling_mm_per_s": null}}}, "ground_state": {"method": "r²SCAN", "program": "dft", "energy_above_hull_meV_per_atom": 0, "magnetic_order": "ferromagnetic", "kind_of_order_is_decided_in_this_method": false}, "notes_on_the_results": {"notes": ["At Eu the calculation gives a quadrupole coupling eQVzz of +9.64 mm/s, from Vzz = +7.67 at 52° to its shortest bond (to O) and η = 0.28, with Vzz in 10²¹ V/m².", "No quadrupole coupling is given as a value, since the f shell isn't half full, and this calculation can't be relied on for which of its orbitals are filled.", "No hyperfine field is given, since in our tests at Eu and Gd its contact part was 3 to 8 times the whole measured field.", "The remaining notes are on the crystal's structure and ground state.", "Its Eu has a moment of about 6 μB, which marks it as trivalent, or nearly so. The real trivalent ion has no moment in its ground state, since its orbital moment, which is left out here, cancels its spin. r²SCAN also puts its one empty majority-spin 4f level at or just above the Fermi level, which closes any real gap or makes it far too narrow.", "The magnetic order is undecided, since the lowest states are too close to rank with confidence.", "A distortion to a lower symmetry shifts atoms by up to 0.04 Å, which is averaged out in the structure that is given."]}, "run_times": {"this_property": ["r²SCAN single point with electric field gradients (48 atoms, 64 k-points, spin-polarised): 3.1 min on 16 vCPUs (AMD EPYC)."]}}